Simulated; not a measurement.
{"formula": "SrGeTeO6", "space_group": "P-31c", "property": "effective masses", "method": {"name": "r²SCAN without spin–orbit coupling or phonons, as the bare bands' conductivity masses, averaged over each edge's carriers at 300 K", "program": "The DFT code and BoltzTraP2 26.3.1", "known_error": "We have no test on bands as narrow as its holes', whose masses depend strongly on the functional, and whose real carriers often hop as small polarons, while in our tests the electrons' masses of 12 semiconductors were 8% off HSE06's."}, "notes": ["A carrier's mass is the harmonic mean over directions.", "The distance to the next band is the least at one k-point, among the states within 0.1 eV of the edge.", "Coordinates of k are in the reciprocal axes of the conventional cell.", "The remaining notes are on the crystal's structure and ground state.", "The gap in r²SCAN is typically 20 to 30% too narrow, by our tests."], "values": {"electron_mass_mₑ": 0.49, "electron_masses_by_direction_mₑ": {"in the ab plane": 0.43, "along c": 0.68}, "electron_density_of_states_mass_mₑ": 0.49, "effective_density_of_conduction_states_at_300_K_per_cm3": 8.6e+18, "conduction_bottom_at": "Γ", "distance_to_the_next_conduction_band_eV": 0.55, "hole_mass_mₑ": 7.0, "hole_masses_by_direction_mₑ": {"in the ab plane": 7.9, "along c": 5.8}, "hole_density_of_states_mass_mₑ": 18, "effective_density_of_valence_states_at_300_K_per_cm3": 1.9e+21, "valence_top_at": "near k = (0.21, 0.17, 0.32)", "distance_to_the_next_valence_band_eV": 0.0}, "structure": {"cell": {"a": 5.079, "c": 10.883}, "sites": [["Sr", "2b", 0, 0, 0], ["Ge", "2c", "1/3", "2/3", 0.25], ["Te", "2d", "2/3", "1/3", 0.25], ["O", "12i", 0.0041, 0.3823, 0.1511]], "relaxed_in": "r²SCAN", "starting_structure": "a calculated one from the Alexandria database"}, "ground_state": {"method": "r²SCAN", "program": "dft", "energy_above_hull_meV_per_atom": 0, "magnetic_order": "none"}, "run_times": {"this_property": ["r²SCAN single point with band energies, 2 runs (18 atoms, 48 k-points): 8 s (bands at 1 k-point) and 13 s (bands at 35 k-points) on 4 vCPUs (AMD EPYC).", "r²SCAN single point with band energies, 4 runs (18 atoms, 48 k-points): from 14 s (bands at 100 k-points) to 22 s (bands at 320 k-points) on 16 vCPUs (AMD EPYC), summing to 73 s.", "BoltzTraP2, band interpolation and Boltzmann transport (18 atoms, 10 bands, 306 irreducible k-points): 6 s on 4 vCPUs (AMD EPYC).", "Together these used 21 vCPU-minutes."]}}